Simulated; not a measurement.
{"material": "amorphous TiO₂", "defect": "interstitial Fe", "method": "These results are calculated by density functional theory, in the hybrid HSE06 unless a key names another functional. The film is modelled by 6 periodic cells, with no surface, which were chosen from 8 for a low energy and a wide gap. First the learned potential PET-MAD-S 1.6 quenched them from the melt at about 50 K/ps, with springs to keep hot anions from pairing. r²SCAN then aged each by keeping whichever of over 100 local disturbances lowered it, and r²SCAN+rVV10 relaxed it to zero stress. Plain r²SCAN then relaxed its atoms once more. Each site is a random hollow of a cell. The film only relaxes about the defect, and isn't melted or annealed with it, so an impurity that was there during growth may be bonded otherwise. The search can move the defect by a bond or more, and to another place at each charge. Our plane-wave PAW DFT code relaxed each charge at fixed volume and spin, first in r²SCAN (500 eV) from distorted starts and from the neighbouring charges' structures, and then in HSE06 (450 eV) from the best of those, at Γ. Spin–orbit coupling and zero-point motion are left out. Charged cells have Kumagai and Oba's correction, and vertical levels that of Gake et al., both in our own code, with the film's dielectric constants from perturbation theory in r²SCAN, at Γ in one to three of its cells.", "known_error": "In our tests, mostly on vacancies, H and main-group guests in oxides and nitrides, a site's thermodynamic level in HSE06 moved by 0.05 eV in VASP at the same structures (root mean square), by 0.2 in a cell four times as large, and by 0.2 with 60% more starts, which moved a mean of six sites by 0.1. Most hardly moved, and a few by 1 eV or more. Those starts moved HSE06's vertical levels by 0.4 eV, and formation energies in both HSE06 and r²SCAN by 0.2, apart from two sites in Si₃N₄. Where we compared them, HSE06's gaps of such cells lay from about 1.5 eV under measured ones (SiO₂ and AlN) to about 1 over (Nb₂O₅), so whether a level near an edge is in a real film's gap isn't settled.", "check_against_measurements": "In HSE06, eleven vertical levels in amorphous oxides were 0.9 eV from measured absorption, photoemission and detrapping energies (root mean square), which misses our bar of 0.6, though an absorption also has the attraction that these leave out. The error in a change was 1.2 eV, against 2.1 for predicting none. HSE06's thermodynamic levels in two silicate glasses failed against redox potentials in melts: under 80% of pairs were in order, and changes were worse than predicting none. A melt compensates each charge and these cells don't, and the errors follow the defect's charge, by about 1 eV for each unit.", "definitions": "A level is the Fermi level at which two relaxed charges are equal in energy, whatever barrier lies between them. A vertical level keeps the atoms of its first charge, and has no attraction between electron and hole. Each method's edges are its own highest filled and lowest empty levels of the same cell with nothing added. They can be tail states, and they and the film's own traps can lie on the miscoordinated atoms that a fast quench leaves. U is the level at which a charge gains an electron less that at which it loses one. It is given only at sites where every carrier is on or beside the defect, and the spin on the Fe changes in both steps with no bond between anions made or broken, so its mean needn't be the difference of the mean levels. A carrier counts as spread if under about half of it lies in a sphere of 15 atoms' volume. So small a cell can't hold a shallow, hydrogen-like state. A state with no unpaired electron is spin-restricted. Each method has its own state of each charge, which is the lowest that it found, except that one with a spread carrier has to be 0.7 eV lower to count, and one with a carrier trapped elsewhere 0.5 eV. Charges that weren't tried can be lower, as the film itself can trap further carriers. A bond is any contact within 0.45 Å of the covalent radii's sum that no third atom bridges at over 80°. Formation energies have the Fermi level at the method's own valence edge, and exchange atoms with bcc Fe. They leave out what the glass itself gained, where undoing the defect shows a gain. If the Fe held all the change, its formal valence would be the charge. An atom's spin or share is that in its Voronoi cell.", "charges_tried": ["+4", "+3", "+2", "+1", "0"], "site": "2 of 6", "place_angstrom": [5.31, 9.96, 5.66], "the_host_cells_atoms_by_number_of_bonds_in_r2scan": {"O": {"2": 16, "3": 46, "4": 10}, "Ti": {"5": 8, "6": 26, "7": 2}}, "structure_before_relaxing_made_from_the_r2scan_host": {"lattice_angstrom": [[10.793, -0.065, -0.27], [-0.067, 10.968, -0.284], [-0.276, -0.288, 10.715]], "positions_angstrom": {"O1": [7.68, 6.9, 1.8], "O2": [7.91, 8.21, 5.47], "O3": [10.62, 1.47, -0.19], "O4": [2.48, 8.18, 9.56], "O5": [7.06, 0.1, 5.81], "O6": [9.34, 9.24, 10.44], "O7": [0.48, 2.34, 2.52], "O8": [8.64, 2.74, 4.87], "O9": [9.69, 10.28, 5.7], "O10": [10.11, 0.92, 4.14], "O11": [2.57, 9.88, 7.36], "O12": [8.84, 8.46, 7.78], "O13": [8.07, 4.98, 10.7], "O14": [4.33, 8.24, 6.93], "O15": [4.32, 9.82, 9.29], "O16": [4.97, 2.05, 4.67], "O17": [9.86, 8.01, 3.84], "O18": [8.25, 10.81, 8.24], "O19": [2.88, 0.3, 4.16], "O20": [3.62, 3.24, 7.32], "O21": [2.43, 6.11, 8.13], "O22": [8.29, 9.58, 2.93], "O23": [10.29, 6.23, 5.7], "O24": [3.7, 8.66, 4.06], "O25": [3.19, 6.56, 1.28], "O26": [7.42, 1.4, 3.32], "O27": [0.3, 3.58, 5.52], "O28": [8.16, 3.48, 1.76], "O29": [2.38, 2.29, 10.95], "O30": [8.43, 4.74, 6.47], "O31": [6.6, 2.62, 6.76], "O32": [1.12, 6.57, 0.01], "O33": [5.7, 4.17, 8.3], "O34": [7.05, 7.51, 9.61], "O35": [1.03, 5.68, 3.93], "O36": [1.36, 1.11, 6.26], "O37": [6.39, 9.19, 7.71], "O38": [5.96, 7.65, 3.84], "O39": [5.81, 10.2, 2.46], "O40": [5.01, 2.38, 9.98], "O41": [9.69, 2.17, 7.36], "O42": [9.18, 0.67, 1.75], "O43": [7.97, 2.4, 9.58], "O44": [7.0, 10.34, -0.1], "O45": [4.77, 6.48, 9.31], "O46": [5.75, 0.61, 8.55], "O47": [2.72, 3.16, 4.46], "O48": [0.59, 8.34, 7.14], "O49": [8.39, 5.83, 3.86], "O50": [1.73, 4.38, 1.92], "O51": [5.93, 4.85, 0.42], "O52": [4.22, 0.58, 0.74], "O53": [0.42, 10.17, 2.49], "O54": [2.4, 7.18, 5.72], "O55": [1.58, -0.3, 0.36], "O56": [0.13, 0.1, 8.54], "O57": [4.55, 3.57, 2.22], "O58": [5.46, 7.79, 1.02], "O59": [10.3, 5.99, 1.4], "O60": [1.02, 9.45, 4.84], "O61": [9.71, 6.04, 8.53], "O62": [3.93, 5.65, 4.1], "O63": [3.25, 9.34, 1.69], "O64": [4.84, 5.87, 6.65], "O65": [3.21, 4.57, 9.9], "O66": [4.19, 0.79, 6.79], "O67": [9.92, 4.03, 3.16], "O68": [1.45, 7.81, 3.03], "O69": [10.62, 3.69, 10.07], "O70": [6.11, 4.32, 4.86], "O71": [7.11, 6.44, 7.26], "O72": [6.73, 1.64, 0.95], "Ti73": [6.8, 1.71, 5.08], "Ti74": [9.37, 1.26, 8.88], "Ti75": [3.12, 1.49, 5.43], "Ti76": [2.88, 6.72, -0.52], "Ti77": [1.0, 2.9, 0.78], "Ti78": [0.69, 7.38, 4.84], "Ti79": [9.46, 4.66, 4.98], "Ti80": [4.55, 10.14, 7.52], "Ti81": [5.34, 11.38, 10.14], "Ti82": [0.75, 10.3, 6.89], "Ti83": [3.88, 4.9, 8.06], "Ti84": [4.17, 7.09, 5.09], "Ti85": [10.0, 9.93, 3.7], "Ti86": [7.85, 7.73, 3.62], "Ti87": [5.73, 7.37, 8.01], "Ti88": [4.15, 3.65, 0.41], "Ti89": [9.19, 2.19, 3.0], "Ti90": [4.51, 3.84, 3.96], "Ti91": [1.5, 6.31, 1.97], "Ti92": [8.02, 9.75, 6.44], "Ti93": [6.54, 4.63, 6.6], "Ti94": [3.15, 10.07, -0.01], "Ti95": [9.02, 6.75, 7.08], "Ti96": [10.62, 10.78, 0.53], "Ti97": [1.13, 3.84, 3.64], "Ti98": [7.22, 3.37, 0.14], "Ti99": [9.9, 5.3, 10.18], "Ti100": [4.94, 8.68, 2.54], "Ti101": [7.38, 0.04, 2.01], "Ti102": [5.18, 2.3, 7.91], "Ti103": [2.29, 7.95, 7.55], "Ti104": [6.54, 6.63, 0.21], "Ti105": [10.45, 1.89, 5.76], "Ti106": [2.18, 9.62, 3.31], "Ti107": [7.88, 9.18, 9.34], "Ti108": [8.73, 5.3, 2.02], "Fe109": [5.31, 9.96, 5.66]}}, "gap_in_hse06_ev": 4.27, "gap_in_r2scan_ev": 3.01, "levels": [{"charges": "+4/+3", "above_valence_edge_in_hse06_ev": 1.0, "below_conduction_edge_in_hse06_ev": 3.27, "above_valence_edge_in_r2scan_ev": 0.87}, {"charges": "+3/+2", "above_valence_edge_in_hse06_ev": 2.48, "below_conduction_edge_in_hse06_ev": 1.79, "above_valence_edge_in_r2scan_ev": 1.89}, {"charges": "+2/+1", "above_valence_edge_in_hse06_ev": 3.58, "below_conduction_edge_in_hse06_ev": 0.69, "above_valence_edge_in_r2scan_ev": 2.83, "notes_on_hse06": ["Here a carrier lies mainly on the film's atoms beyond the defect's first neighbours at charge +1, in a trap that the film has anyway or that the defect made."]}, {"charges": "+1/0", "above_valence_edge_in_hse06_ev": 3.71, "below_conduction_edge_in_hse06_ev": 0.56, "above_valence_edge_in_r2scan_ev": 3.19, "notes_on_hse06": ["Here a carrier lies mainly on the film's atoms beyond the defect's first neighbours at charge +1 and 0, in a trap that the film has anyway or that the defect made."]}], "vertical_levels": [{"from_charge": "+4", "to_charge": "+3", "above_valence_edge_in_hse06_ev": 2.51, "below_conduction_edge_in_hse06_ev": 1.76}, {"from_charge": "+3", "to_charge": "+4", "above_valence_edge_in_hse06_ev": -0.23, "below_conduction_edge_in_hse06_ev": 4.5, "notes_on_hse06": ["Here it lies within the valence band."]}, {"from_charge": "+3", "to_charge": "+2", "above_valence_edge_in_hse06_ev": 3.48, "below_conduction_edge_in_hse06_ev": 0.8}, {"from_charge": "+2", "to_charge": "+3", "above_valence_edge_in_hse06_ev": 1.41, "below_conduction_edge_in_hse06_ev": 2.86}], "u_by_charge_in_hse06_ev": {"+3": 1.48}, "states_in_hse06": [{"charge": "+4", "unpaired_electrons": 4, "carriers": "on or beside the defect", "lowest_of_the_charges_tried_at_fermi_levels": "below 1.00 eV", "formation_energy_in_r2scan_ev": -7.41, "correction_included_in_hse06_ev": 1.37, "bonds_of_the_added_Fe": "O at 1.80, O at 1.81, O at 1.82, O at 1.86, O at 2.04 Å", "atoms_with_most_spin": [{"atom": "Fe109", "spin": 3.48}, {"atom": "O5", "spin": 0.13, "from_the_added_atom_angstrom": 1.8, "bonds": "Fe at 1.81, Ti at 1.95, Ti at 2.21 Å"}, {"atom": "O39", "spin": 0.11, "from_the_added_atom_angstrom": 2.0, "bonds": "Ti at 1.84, Ti at 2.02, Fe at 2.04 Å"}], "unpaired_electrons_tried_in_either_method": [0, 2, 4], "starts": {"HSE06": 1, "r²SCAN": 16}, "largest_force_ev_per_angstrom": 0.028, "relaxed_positions_of_atoms_that_moved_over_0.15_angstrom": {"O2": [8.06, 8.03, 5.43], "O4": [2.61, 8.18, 9.66], "O5": [7.27, 0.52, 5.63], "O8": [8.74, 2.92, 4.89], "O11": [2.58, 9.87, 7.58], "O12": [8.35, 8.61, 7.75], "O14": [4.25, 8.01, 7.06], "O15": [5.65, 9.33, 8.67], "O16": [5.11, 1.7, 4.69], "O18": [7.87, 10.89, 8.77], "O19": [2.58, 0.45, 3.88], "O20": [3.73, 3.03, 7.47], "O22": [8.23, 9.63, 3.07], "O26": [7.44, 1.61, 3.29], "O30": [8.28, 5.0, 6.32], "O31": [6.62, 2.82, 6.8], "O33": [5.66, 4.37, 8.35], "O34": [7.07, 7.43, 9.75], "O37": [5.93, 9.6, 5.95], "O38": [6.09, 7.71, 3.74], "O39": [5.75, 10.36, 2.91], "O40": [5.17, 2.37, 10.03], "O43": [7.84, 2.48, 9.44], "O44": [7.05, 10.12, 0.22], "O46": [5.28, 0.61, 8.27], "O48": [0.55, 8.41, 7.42], "O52": [4.49, 0.09, -0.02], "O54": [2.26, 7.19, 5.79], "O55": [1.59, -0.17, 0.49], "O56": [-0.13, -0.01, 8.56], "O61": [9.51, 6.19, 8.51], "O62": [3.91, 5.77, 3.96], "O64": [4.58, 5.53, 6.44], "O66": [4.0, 0.03, 6.04], "O70": [6.11, 4.12, 4.76], "O71": [6.81, 6.56, 7.25], "O72": [6.8, 1.49, 0.84], "Ti73": [6.95, 2.33, 4.99], "Ti74": [9.22, 1.27, 8.95], "Ti75": [2.89, 1.39, 5.26], "Ti78": [0.61, 7.37, 4.7], "Ti79": [9.54, 4.78, 4.95], "Ti80": [4.43, 9.96, 7.26], "Ti81": [5.76, 11.17, 9.84], "Ti82": [0.63, 10.25, 7.0], "Ti84": [3.94, 7.1, 5.21], "Ti87": [5.69, 7.5, 8.38], "Ti90": [4.41, 4.05, 3.91], "Ti92": [7.93, 9.6, 6.23], "Ti93": [6.39, 4.78, 6.62], "Ti94": [3.04, 9.96, 0.06], "Ti95": [8.8, 6.77, 7.01], "Ti102": [5.32, 2.47, 8.09], "Ti103": [2.21, 7.91, 7.69], "Ti107": [7.95, 9.15, 9.58], "Fe109": [5.54, 10.97, 4.84]}}, {"charge": "+3", "unpaired_electrons": 5, "carriers": "on or beside the defect", "lowest_of_the_charges_tried_at_fermi_levels": "above 1.00 eV and below 2.48 eV", "formation_energy_in_r2scan_ev": -6.54, "correction_included_in_hse06_ev": 0.95, "bonds_of_the_added_Fe": "O at 1.92, O at 1.92, O at 1.94, O at 1.95, O at 2.19 Å", "atoms_with_most_spin": [{"atom": "Fe109", "spin": 4.21}, {"atom": "O5", "spin": 0.19, "from_the_added_atom_angstrom": 1.9, "bonds": "Ti at 1.84, Fe at 1.92, Ti at 2.19 Å"}, {"atom": "O37", "spin": 0.16, "from_the_added_atom_angstrom": 2.0, "bonds": "Ti at 1.93, Ti at 1.95, Fe at 1.95 Å"}, {"atom": "O66", "spin": 0.14, "from_the_added_atom_angstrom": 1.9, "bonds": "Ti at 1.88, Ti at 1.89, Fe at 1.92 Å"}], "other_minima": [{"uncorrected_energy_over_this_in_hse06_ev": 0.34, "unpaired_electrons": 5}], "unpaired_electrons_tried_in_either_method": [1, 3, 5], "starts": {"HSE06": 2, "r²SCAN": 14}, "largest_force_ev_per_angstrom": 0.035, "relaxed_positions_of_atoms_that_moved_over_0.15_angstrom": {"O2": [8.08, 8.06, 5.48], "O5": [7.27, 0.58, 5.67], "O8": [8.73, 2.93, 4.89], "O11": [2.61, 9.86, 7.52], "O12": [8.41, 8.51, 7.77], "O14": [4.27, 8.02, 7.07], "O15": [5.68, 9.34, 8.7], "O18": [8.02, 10.78, 8.26], "O19": [2.67, 0.42, 3.87], "O20": [3.72, 3.06, 7.46], "O22": [8.21, 9.64, 3.11], "O26": [7.43, 1.61, 3.31], "O30": [8.31, 4.99, 6.34], "O31": [6.64, 2.84, 6.85], "O33": [5.66, 4.34, 8.39], "O34": [7.09, 7.46, 9.77], "O37": [6.03, 9.59, 6.07], "O39": [5.72, 10.34, 2.79], "O43": [7.8, 2.29, 9.52], "O44": [7.12, 10.3, 0.09], "O46": [5.28, 0.62, 8.32], "O48": [0.58, 8.42, 7.38], "O52": [4.41, 0.11, 0.03], "O55": [1.55, -0.19, 0.49], "O61": [9.54, 6.16, 8.51], "O64": [4.61, 5.57, 6.5], "O66": [4.09, 0.13, 6.06], "O71": [6.85, 6.54, 7.29], "Ti73": [6.93, 2.29, 5.06], "Ti75": [2.98, 1.4, 5.24], "Ti80": [4.52, 9.97, 7.21], "Ti81": [5.63, 11.24, 9.89], "Ti84": [4.01, 7.04, 5.15], "Ti87": [5.67, 7.5, 8.36], "Ti93": [6.42, 4.78, 6.63], "Ti94": [2.98, 9.93, 0.06], "Ti95": [8.83, 6.77, 7.0], "Ti101": [7.32, 0.21, 2.09], "Ti102": [5.29, 2.48, 8.08], "Ti104": [6.57, 6.59, 0.36], "Ti107": [7.91, 9.14, 9.49], "Fe109": [5.57, 10.85, 4.66]}}, {"charge": "+2", "unpaired_electrons": 4, "carriers": "on or beside the defect", "lowest_of_the_charges_tried_at_fermi_levels": "above 2.48 eV and below 3.58 eV", "formation_energy_in_r2scan_ev": -4.65, "correction_included_in_hse06_ev": 0.54, "bonds_of_the_added_Fe": "O at 1.97, O at 2.01, O at 2.05, O at 2.10, O at 2.27 Å", "atoms_with_most_spin": [{"atom": "Fe109", "spin": 3.69}], "unpaired_electrons_tried_in_either_method": [0, 2, 4], "starts": {"HSE06": 2, "r²SCAN": 18}, "largest_force_ev_per_angstrom": 0.04, "relaxed_positions_of_atoms_that_moved_over_0.15_angstrom": {"O2": [8.11, 8.06, 5.47], "O5": [7.38, 0.57, 5.74], "O8": [8.72, 2.91, 4.89], "O12": [8.42, 8.5, 7.77], "O14": [4.28, 8.02, 7.05], "O15": [5.66, 9.33, 8.74], "O17": [9.92, 8.04, 3.7], "O18": [8.04, 10.77, 8.27], "O19": [2.71, 0.39, 3.87], "O20": [3.69, 3.07, 7.47], "O22": [8.22, 9.64, 3.12], "O26": [7.42, 1.58, 3.31], "O30": [8.31, 4.97, 6.35], "O31": [6.6, 2.82, 6.84], "O33": [5.65, 4.33, 8.38], "O34": [7.1, 7.45, 9.76], "O37": [6.09, 9.57, 6.15], "O39": [5.74, 10.3, 2.68], "O43": [7.83, 2.3, 9.52], "O44": [7.15, 10.28, 0.09], "O46": [5.3, 0.62, 8.34], "O48": [0.58, 8.42, 7.37], "O52": [4.41, 0.12, 0.05], "O55": [1.56, -0.18, 0.49], "O61": [9.54, 6.15, 8.5], "O64": [4.59, 5.56, 6.5], "O66": [4.12, 0.19, 6.11], "O71": [6.84, 6.54, 7.27], "Ti73": [6.93, 2.17, 5.09], "Ti75": [3.03, 1.4, 5.23], "Ti80": [4.57, 9.98, 7.17], "Ti81": [5.64, 11.2, 9.88], "Ti84": [4.01, 7.04, 5.15], "Ti87": [5.68, 7.51, 8.34], "Ti93": [6.42, 4.76, 6.6], "Ti94": [2.99, 9.93, 0.05], "Ti95": [8.82, 6.77, 6.99], "Ti101": [7.34, 0.18, 2.07], "Ti102": [5.26, 2.48, 8.08], "Ti107": [7.94, 9.12, 9.49], "Fe109": [5.59, 10.86, 4.56]}}, {"charge": "+1", "unpaired_electrons": 5, "carriers": "some trapped elsewhere in the film", "lowest_of_the_charges_tried_at_fermi_levels": "above 3.58 eV and below 3.71 eV", "formation_energy_in_r2scan_ev": -1.81, "correction_included_in_hse06_ev": 0.29, "bonds_of_the_added_Fe": "O at 1.95, O at 2.00, O at 2.07, O at 2.09 Å", "atoms_with_most_spin": [{"atom": "Fe109", "spin": 3.7}, {"atom": "Ti89", "spin": 0.74, "from_the_added_atom_angstrom": 4.8, "bonds": "O at 2.02, O at 2.04, O at 2.05, O at 2.06, O at 2.07, O at 2.10, O at 2.16 Å"}], "other_minima": [{"uncorrected_energy_over_this_in_hse06_ev": 0.02, "unpaired_electrons": 3}, {"uncorrected_energy_over_this_in_hse06_ev": 0.12, "unpaired_electrons": 3}], "unpaired_electrons_tried_in_either_method": [1, 3, 5], "starts": {"HSE06": 7, "r²SCAN": 18}, "largest_force_ev_per_angstrom": 0.018, "relaxed_positions_of_atoms_that_moved_over_0.15_angstrom": {"O2": [7.69, 8.42, 5.33], "O5": [7.04, 0.25, 5.78], "O11": [2.49, 9.84, 7.49], "O19": [2.82, 0.31, 3.96], "O20": [3.86, 3.17, 7.45], "O31": [6.71, 2.71, 6.84], "O33": [5.86, 4.34, 8.4], "O38": [5.95, 7.59, 3.69], "O39": [5.76, 10.17, 2.6], "O40": [5.11, 2.45, 10.11], "O46": [5.4, 0.69, 8.47], "O48": [0.54, 8.34, 7.28], "O66": [4.16, 0.16, 6.23], "Ti73": [6.92, 1.99, 5.08], "Ti75": [2.98, 1.35, 5.35], "Ti84": [4.03, 7.09, 5.16], "Ti102": [5.4, 2.52, 8.11], "Fe109": [5.26, 10.91, 4.33]}}, {"charge": "0", "unpaired_electrons": 4, "carriers": "some trapped elsewhere in the film", "lowest_of_the_charges_tried_at_fermi_levels": "above 3.71 eV", "formation_energy_in_r2scan_ev": 1.38, "bonds_of_the_added_Fe": "O at 1.95, O at 2.01, O at 2.03, O at 2.18 Å", "atoms_with_most_spin": [{"atom": "Fe109", "spin": 3.62}, {"atom": "Ti73", "spin": -0.76, "from_the_added_atom_angstrom": 2.7, "bonds": "O at 1.93, O at 1.94, O at 2.02, O at 2.04, O at 2.13, O at 2.17 Å"}, {"atom": "Ti97", "spin": 0.7, "from_the_added_atom_angstrom": 5.9, "bonds": "O at 1.94, O at 1.97, O at 1.99, O at 2.02, O at 2.06, O at 2.10 Å"}], "other_minima": [{"uncorrected_energy_over_this_in_hse06_ev": 0.0, "unpaired_electrons": 2}, {"uncorrected_energy_over_this_in_hse06_ev": 0.42, "unpaired_electrons": 2}], "unpaired_electrons_tried_in_either_method": [0, 2, 4], "starts": {"HSE06": 3, "r²SCAN": 21}, "largest_force_ev_per_angstrom": 0.023, "relaxed_positions_of_atoms_that_moved_over_0.15_angstrom": {"O8": [8.81, 2.83, 4.86], "O11": [2.51, 9.85, 7.53], "O19": [2.81, 0.32, 3.93], "O20": [3.86, 3.17, 7.48], "O31": [6.71, 2.7, 6.89], "O33": [5.85, 4.34, 8.43], "O40": [5.08, 2.44, 10.13], "O46": [5.4, 0.67, 8.5], "O48": [0.56, 8.36, 7.29], "O66": [4.14, 0.14, 6.28], "O70": [6.16, 4.14, 4.91], "Ti73": [6.91, 2.11, 5.07], "Ti75": [3.05, 1.33, 5.32], "Ti102": [5.39, 2.51, 8.15], "Fe109": [5.39, 10.81, 4.48]}}]}